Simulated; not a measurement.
{"formula": "ZrMnNi4", "space_group": "F-43m", "property": "magnetic moments under pressure", "method": {"name": "r²SCAN, from cells of slightly less and more volume with the shape and atoms relaxed, at 0 K", "program": "dft", "known_error": "In our tests of r²SCAN on three strongly magnetic metals, the net moment's fall with pressure was within 12% of the measured one in two of them, but three times too small in YFe₂, and in 29 crystals whose d ln m/d ln V was 1 or more, another meta-GGA found no magnetic order in half, and typically differed by a factor of two in the rest."}, "notes": ["The remaining notes are on the crystal's structure and ground state.", "r²SCAN can give a metal moments that are too large, or that the real one lacks, and can choose the wrong order."], "structure": {"cell": {"a": 6.745}, "sites": [["Zr", "4a", 0, 0, 0], ["Mn", "4c", 0.25, 0.25, 0.25], ["Ni", "16e", 0.6241, 0.6241, 0.6241]], "relaxed_in": "r²SCAN", "starting_structure": "a calculated one from the Alexandria database"}, "values": {"log_moment_slope_with_log_volume": 0.5, "hydrostatic_bulk_modulus_GPa": 181}, "ground_state": {"method": "r²SCAN", "program": "dft", "energy_above_hull_meV_per_atom": 0, "magnetic_order": "ferromagnetic"}, "notes_on_the_results": {"notes": ["With 2% less and more volume (steps of 0.02 in ln V), and the shape and atoms relaxed, in the same magnetic order, the pressure changes by +3.79 and −3.46 GPa, which is a bulk modulus of 181 GPa.", "The integral of the spin density's size, which is 1.04 μB per atom, changes by −1.00% when squeezed and by +1.00% when stretched, so d ln m/d ln V is 0.50. The net moment changes by −0.031 and +0.030 μB per formula unit."]}, "run_times": {"this_property": ["r²SCAN relaxation in a fixed cell, 3 runs (6 atoms, 11×11×11 k-mesh, spin-polarised): from 10 s (1 step) to 14 s (3 steps) on 16 vCPUs (AMD EPYC), summing to 35 s."]}}